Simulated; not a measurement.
{"formula": "V12PtGe3", "space_group": "Pmmm", "property": "Bader charges", "method": {"name": "r²SCAN, with Bader's analysis of the density", "program": "our DFT code", "known_error": "In our tests on over 100 crystals, our DFT code's and VASP's mean charges of an element differed by 0.01 e in the median, and by about 0.3 e at most, in perchlorates, where our DFT code's match a calculation with all the electrons."}, "notes": ["Sites are numbered by element in the order of the structure's list, and are given only where an element's atoms differ by 0.05 e or more.", "A Bader charge is not an oxidation state: in a salt it's usually smaller, and in an alloy it also counts how the atoms share the space.", "Our own script averages the atoms' charges, and gives any maximum of the density on a bond between two like atoms of a non-metal or metalloid to those atoms.", "Electrons between the atoms, as in an electride, count as an atom's unless the density has a maximum there.", "The values leave out spin–orbit coupling."], "caution": "The crystal's structure or ground state is in some doubt; see the notes after the results.", "structure": {"cell": {"a": 4.746, "b": 4.744, "c": 9.503}, "sites": [["V", "2m", 0, 0.2503, 0], ["V", "2n", 0, 0.2489, 0.5], ["V", "2s", 0.5, 0, 0.12], ["V", "2s", 0.5, 0, 0.3697], ["V", "4x", 0.2496, 0.5, 0.2524], ["Pt", "1f", 0.5, 0.5, 0], ["Ge", "1h", 0.5, 0.5, 0.5], ["Ge", "2q", 0, 0, 0.2518]], "relaxed_in": "r²SCAN", "starting_structure": "a calculated one from the Alexandria database"}, "values": {"mean_charges_e": {"V": 0.54, "Pt": -2.31, "Ge": -1.4}, "charges_of_unlike_sites_e": {"V1": 0.6, "V2": 0.49, "V3": 0.63, "V4": 0.46, "V5": 0.54}, "mean_basin_volumes_Å3": {"V": 11.4, "Pt": 22.0, "Ge": 18.3}}, "ground_state": {"method": "r²SCAN", "program": "our DFT code", "energy_above_hull_meV_per_atom": 1, "magnetic_order": "antiferromagnetic", "kind_of_order_is_decided_in_this_method": false}, "notes_on_the_results": {"notes": ["The remaining notes are on the crystal's structure and ground state.", "The magnetic order is undecided, since the lowest states are too close to rank with confidence. DFT often gives a metal weak moments that the real one lacks, so this one's may not be real."]}, "run_times": {"this_property": ["Our DFT code, r²SCAN single point with Bader charges (16 atoms, 448 k-points, spin-polarised): 3.7 min on 16 vCPUs (AMD EPYC)."]}}